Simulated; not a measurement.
{"material": "amorphous Dy₀.₉Ta₀.₁O₀.₉₇N₀.₄₂ on GaN", "family": "amorphous insulators on GaN and silicon carbide", "design": {"channel": "GaN", "host": "Dy", "guest": "Ta", "share": 0.1, "nitrogen": 0.3}, "what": "one periodic stack of amorphous Dy₀.₉Ta₀.₁O₀.₉₇N₀.₄₂ and GaN(0001), with two interfaces", "formula": "Dy41Ga120Ta4H18N141O49", "method": "Quenched from the melt with the learned potential PET-MAD, and partly relaxed in r²SCAN (our DFT code) with the channel's inner planes held. The barriers use this stack's line-up, HSE06 edges for the channel, and dielectric-dependent PBE0 edges for the vibrating glass. The channel is two mirrored halves, whose backs are capped with hydrogen and face each other across a gap.", "check_against_measurements": {"summary": "Barriers for holes were compared with 18 photoemission values from three groups, mostly of simple oxides on GaN. A change of insulator within one group's values was 0.63 eV off, against 1.03 eV for predicting no change, but among the metal oxides alone it was hardly better than predicting no change. Barriers for electrons failed the same check (1.6 eV off, no better than no change), and oxynitrides, the interface's own dipole and the other properties are unchecked.", "properties": {"barrier for holes": {"bar": "missed, with an error in a change of 0.63 eV, where 0.5 was allowed and predicting no change gives 1.03", "least_change_taken_as_resolved": "0.65 eV"}}, "failed": {"barrier for electrons": "an error in a change of 1.63 eV, against a bar of 0.50 and 1.60 for predicting no change"}}, "known_limit": "Against 12 measured cases on GaN and SiC, ten of this method's conduction edges were within about 0.8 eV, as often high as low. MgO's was about 3 eV too low, and that of an oxide of Al and Ti 1.5 eV too high. So a change in the barrier for electrons between insulators was no better than predicting none. Where our DFT code holds a lanthanide's 4f shell in the core, it uses pslibrary's PAW files with an added f projector. That projector was set by agreement with VASP, so a repeat in VASP isn't wholly independent.", "caveats": ["The learned potential treated Dy as Y. DFT has Dy with its 4f shell in the core, so the edges leave out any 4f levels.", "By our own rule, a cell is partly crystallised if its cations' strongest Bragg peak is over half a perfect crystal's. Glassy ones have 0.15 to 0.4 of it, and some lie between.", "The hybrid's gaps of these glasses can miss those of real films by about 2 eV either way. Silica's is 9.9 eV against a measured 8.9 (Afanas'ev and Stesmans, 2000), and MgO's barriers on GaN are 2.3 eV for holes and 0.1 for electrons, against a measured 1.2 and 2.8 (Supardan and colleagues, 2019)."], "quench_ps": 13.8, "partly_crystallised": false, "strongest_bragg_peak_of_the_cations": 0.263, "barriers_ev": {"electrons": 0.667, "holes": 0.085}, "r2scan_gap_at_one_k_point_ev": 0.963, "largest_force_left_ev_angstrom": 0.152, "structure_from_learned_potential": {"lattice_angstrom": [[9.567, 5.524, 0.0], [-9.567, 5.524, 0.0], [0.0, 0.0, 48.695]], "sites_fractional": [["Ga", 0.9933, 0.5083, 0.5784], ["Ga", 0.1699, 0.837, 0.5681], ["Ga", 0.0066, 0.0094, 0.5753], ["Ga", 0.1738, 0.337, 0.5736], ["Ga", 0.3319, 0.6587, 0.5807], ["Ga", 0.3338, 0.1703, 0.575], ["Ga", 0.5105, 0.5024, 0.578], ["Ga", 0.6665, 0.8372, 0.5792], ["Ga", 0.5005, 0.9975, 0.5788], ["Ga", 0.664, 0.3257, 0.5761], ["Ga", 0.8369, 0.678, 0.5758], ["Ga", 0.8449, 0.1761, 0.5772], ["N", 0.1667, 0.6669, 0.5641], ["N", 0.3374, 0.0047, 0.5627], ["N", 0.1699, 0.1694, 0.5611], ["N", 0.3428, 0.5025, 0.5635], ["N", 0.4958, 0.8291, 0.5644], ["N", 0.5017, 0.3335, 0.563], ["N", 0.6696, 0.6735, 0.5632], ["N", 0.8366, 0.0041, 0.5639], ["N", 0.6704, 0.1633, 0.5635], ["N", 0.828, 0.503, 0.5637], ["N", 0.0043, 0.8407, 0.5621], ["N", 0.0071, 0.346, 0.5637], ["Ga", 0.1673, 0.6638, 0.5228], ["Ga", 0.3367, 0.0027, 0.522], ["Ga", 0.167, 0.1668, 0.5218], ["Ga", 0.336, 0.5016, 0.5234], ["Ga", 0.4994, 0.8323, 0.5244], ["Ga", 0.5008, 0.3346, 0.523], ["Ga", 0.6661, 0.6678, 0.5234], ["Ga", 0.8324, 1.0, 0.5236], ["Ga", 0.6671, 0.1657, 0.5234], ["Ga", 0.8325, 0.5001, 0.5233], ["Ga", 0.9985, 0.834, 0.5216], ["Ga", 0.0002, 0.3347, 0.5232], ["N", 0.0, 0.5, 0.5097], ["N", 0.1667, 0.8333, 0.5097], ["N", 0.0, 0.0, 0.5097], ["N", 0.1667, 0.3333, 0.5097], ["N", 0.3333, 0.6667, 0.5097], ["N", 0.3333, 0.1667, 0.5097], ["N", 0.5, 0.5, 0.5097], ["N", 0.6667, 0.8333, 0.5097], ["N", 0.5, 0.0, 0.5097], ["N", 0.6667, 0.3333, 0.5097], ["N", 0.8333, 0.6667, 0.5097], ["N", 0.8333, 0.1667, 0.5097], ["Ga", 0.0, 0.5, 0.4695], ["Ga", 0.1667, 0.8333, 0.4695], ["Ga", 0.0, 0.0, 0.4695], ["Ga", 0.1667, 0.3333, 0.4695], ["Ga", 0.3333, 0.6667, 0.4695], ["Ga", 0.3333, 0.1667, 0.4695], ["Ga", 0.5, 0.5, 0.4695], ["Ga", 0.6667, 0.8333, 0.4695], ["Ga", 0.5, 0.0, 0.4695], ["Ga", 0.6667, 0.3333, 0.4695], ["Ga", 0.8333, 0.6667, 0.4695], ["Ga", 0.8333, 0.1667, 0.4695], ["N", 0.1667, 0.6667, 0.4564], ["N", 0.3333, 1.0, 0.4564], ["N", 0.1667, 0.1667, 0.4564], ["N", 0.3333, 0.5, 0.4564], ["N", 0.5, 0.8333, 0.4564], ["N", 0.5, 0.3333, 0.4564], ["N", 0.6667, 0.6667, 0.4564], ["N", 0.8333, 1.0, 0.4564], ["N", 0.6667, 0.1667, 0.4564], ["N", 0.8333, 0.5, 0.4564], ["N", 0.0, 0.8333, 0.4564], ["N", 1.0, 0.3333, 0.4564], ["Ga", 0.1667, 0.6667, 0.4162], ["Ga", 0.3333, 1.0, 0.4162], ["Ga", 0.1667, 0.1667, 0.4162], ["Ga", 0.3333, 0.5, 0.4162], ["Ga", 0.5, 0.8333, 0.4162], ["Ga", 0.5, 0.3333, 0.4162], ["Ga", 0.6667, 0.6667, 0.4162], ["Ga", 0.8333, 1.0, 0.4162], ["Ga", 0.6667, 0.1667, 0.4162], ["Ga", 0.8333, 0.5, 0.4162], ["Ga", 0.0, 0.8333, 0.4162], ["Ga", 1.0, 0.3333, 0.4162], ["N", 0.0, 0.5, 0.403], ["N", 0.1667, 0.8333, 0.403], ["N", 0.0, 0.0, 0.403], ["N", 0.1667, 0.3333, 0.403], ["N", 0.3333, 0.6667, 0.403], ["N", 0.3333, 0.1667, 0.403], ["N", 0.5, 0.5, 0.403], ["N", 0.6667, 0.8333, 0.403], ["N", 0.5, 0.0, 0.403], ["N", 0.6667, 0.3333, 0.403], ["N", 0.8333, 0.6667, 0.403], ["N", 0.8333, 0.1667, 0.403], ["Ga", 0.0, 0.5, 0.3628], ["Ga", 0.1667, 0.8333, 0.3628], ["Ga", 0.0, 0.0, 0.3628], ["Ga", 0.1667, 0.3333, 0.3628], ["Ga", 0.3333, 0.6667, 0.3628], ["Ga", 0.3333, 0.1667, 0.3628], ["Ga", 0.5, 0.5, 0.3628], ["Ga", 0.6667, 0.8333, 0.3628], ["Ga", 0.5, 0.0, 0.3628], ["Ga", 0.6667, 0.3333, 0.3628], ["Ga", 0.8333, 0.6667, 0.3628], ["Ga", 0.8333, 0.1667, 0.3628], ["N", 0.1667, 0.6667, 0.3497], ["N", 0.3333, 1.0, 0.3497], ["N", 0.1667, 0.1667, 0.3497], ["N", 0.3333, 0.5, 0.3497], ["N", 0.5, 0.8333, 0.3497], ["N", 0.5, 0.3333, 0.3497], ["N", 0.6667, 0.6667, 0.3497], ["N", 0.8333, 1.0, 0.3497], ["N", 0.6667, 0.1667, 0.3497], ["N", 0.8333, 0.5, 0.3497], ["N", 0.0, 0.8333, 0.3497], ["N", 1.0, 0.3333, 0.3497], ["H", 0.3333, 1.0, 0.3288], ["H", 0.1667, 0.1667, 0.3288], ["H", 0.3333, 0.5, 0.3288], ["H", 0.5, 0.8333, 0.3288], ["H", 0.6667, 0.6667, 0.3288], ["H", 0.6667, 0.1667, 0.3288], ["H", 0.8333, 0.5, 0.3288], ["H", 0.0, 0.8333, 0.3288], ["H", 1.0, 0.3333, 0.3288], ["Ga", 0.996, 0.5089, 0.9984], ["Ga", 0.1774, 0.8484, 0.9992], ["Ga", 0.9912, 0.9943, 0.9975], ["Ga", 0.1847, 0.3227, 0.9963], ["Ga", 0.3266, 0.6618, 0.9982], ["Ga", 0.3282, 0.1821, 0.9989], ["Ga", 0.5181, 0.5206, 0.9975], ["Ga", 0.6725, 0.8306, 0.0048], ["Ga", 0.5026, 0.0038, 0.0073], ["Ga", 0.6527, 0.3222, 0.9975], ["Ga", 0.8511, 0.6521, 0.9997], ["Ga", 0.8357, 0.1714, 0.9994], ["N", 0.1691, 0.6745, 0.0124], ["N", 0.34, 0.0142, 0.0134], ["N", 0.1528, 0.1534, 0.0152], ["N", 0.3394, 0.5031, 0.0112], ["N", 0.5002, 0.8308, 0.0114], ["N", 0.4999, 0.3432, 0.0126], ["N", 0.686, 0.6726, 0.0144], ["N", 0.8313, 0.003, 0.0135], ["N", 0.6689, 0.168, 0.0145], ["N", 0.8222, 0.4813, 0.0151], ["N", 0.0036, 0.8323, 0.0121], ["N", 0.0126, 0.3414, 0.009], ["Ga", 0.1664, 0.6675, 0.0527], ["Ga", 0.3317, 0.0021, 0.054], ["Ga", 0.1647, 0.1653, 0.0538], ["Ga", 0.3338, 0.499, 0.052], ["Ga", 0.4991, 0.8311, 0.0543], ["Ga", 0.5007, 0.3349, 0.0525], ["Ga", 0.6686, 0.665, 0.0541], ["Ga", 0.8355, 0.002, 0.0536], ["Ga", 0.6694, 0.17, 0.0543], ["Ga", 0.8316, 0.4975, 0.0539], ["Ga", 0.9999, 0.8337, 0.0526], ["Ga", 0.0036, 0.3357, 0.0514], ["N", 0.0, 0.5, 0.0665], ["N", 0.1667, 0.8333, 0.0665], ["N", 0.0, 0.0, 0.0665], ["N", 0.1667, 0.3333, 0.0665], ["N", 0.3333, 0.6667, 0.0665], ["N", 0.3333, 0.1667, 0.0665], ["N", 0.5, 0.5, 0.0665], ["N", 0.6667, 0.8333, 0.0665], ["N", 0.5, 0.0, 0.0665], ["N", 0.6667, 0.3333, 0.0665], ["N", 0.8333, 0.6667, 0.0665], ["N", 0.8333, 0.1667, 0.0665], ["Ga", 0.0, 0.5, 0.1067], ["Ga", 0.1667, 0.8333, 0.1067], ["Ga", 0.0, 0.0, 0.1067], ["Ga", 0.1667, 0.3333, 0.1067], ["Ga", 0.3333, 0.6667, 0.1067], ["Ga", 0.3333, 0.1667, 0.1067], ["Ga", 0.5, 0.5, 0.1067], ["Ga", 0.6667, 0.8333, 0.1067], ["Ga", 0.5, 0.0, 0.1067], ["Ga", 0.6667, 0.3333, 0.1067], ["Ga", 0.8333, 0.6667, 0.1067], ["Ga", 0.8333, 0.1667, 0.1067], ["N", 0.1667, 0.6667, 0.1198], ["N", 0.3333, 1.0, 0.1198], ["N", 0.1667, 0.1667, 0.1198], ["N", 0.3333, 0.5, 0.1198], ["N", 0.5, 0.8333, 0.1198], ["N", 0.5, 0.3333, 0.1198], ["N", 0.6667, 0.6667, 0.1198], ["N", 0.8333, 1.0, 0.1198], ["N", 0.6667, 0.1667, 0.1198], ["N", 0.8333, 0.5, 0.1198], ["N", 0.0, 0.8333, 0.1198], ["N", 1.0, 0.3333, 0.1198], ["Ga", 0.1667, 0.6667, 0.16], ["Ga", 0.3333, 1.0, 0.16], ["Ga", 0.1667, 0.1667, 0.16], ["Ga", 0.3333, 0.5, 0.16], ["Ga", 0.5, 0.8333, 0.16], ["Ga", 0.5, 0.3333, 0.16], ["Ga", 0.6667, 0.6667, 0.16], ["Ga", 0.8333, 1.0, 0.16], ["Ga", 0.6667, 0.1667, 0.16], ["Ga", 0.8333, 0.5, 0.16], ["Ga", 0.0, 0.8333, 0.16], ["Ga", 1.0, 0.3333, 0.16], ["N", 0.0, 0.5, 0.1732], ["N", 0.1667, 0.8333, 0.1732], ["N", 0.0, 0.0, 0.1732], ["N", 0.1667, 0.3333, 0.1732], ["N", 0.3333, 0.6667, 0.1732], ["N", 0.3333, 0.1667, 0.1732], ["N", 0.5, 0.5, 0.1732], ["N", 0.6667, 0.8333, 0.1732], ["N", 0.5, 0.0, 0.1732], ["N", 0.6667, 0.3333, 0.1732], ["N", 0.8333, 0.6667, 0.1732], ["N", 0.8333, 0.1667, 0.1732], ["Ga", 0.0, 0.5, 0.2133], ["Ga", 0.1667, 0.8333, 0.2133], ["Ga", 0.0, 0.0, 0.2133], ["Ga", 0.1667, 0.3333, 0.2133], ["Ga", 0.3333, 0.6667, 0.2133], ["Ga", 0.3333, 0.1667, 0.2133], ["Ga", 0.5, 0.5, 0.2133], ["Ga", 0.6667, 0.8333, 0.2133], ["Ga", 0.5, 0.0, 0.2133], ["Ga", 0.6667, 0.3333, 0.2133], ["Ga", 0.8333, 0.6667, 0.2133], ["Ga", 0.8333, 0.1667, 0.2133], ["N", 0.1667, 0.6667, 0.2265], ["N", 0.3333, 1.0, 0.2265], ["N", 0.1667, 0.1667, 0.2265], ["N", 0.3333, 0.5, 0.2265], ["N", 0.5, 0.8333, 0.2265], ["N", 0.5, 0.3333, 0.2265], ["N", 0.6667, 0.6667, 0.2265], ["N", 0.8333, 1.0, 0.2265], ["N", 0.6667, 0.1667, 0.2265], ["N", 0.8333, 0.5, 0.2265], ["N", 0.0, 0.8333, 0.2265], ["N", 1.0, 0.3333, 0.2265], ["H", 0.3333, 1.0, 0.2474], ["H", 0.1667, 0.1667, 0.2474], ["H", 0.3333, 0.5, 0.2474], ["H", 0.5, 0.8333, 0.2474], ["H", 0.6667, 0.6667, 0.2474], ["H", 0.6667, 0.1667, 0.2474], ["H", 0.8333, 0.5, 0.2474], ["H", 0.0, 0.8333, 0.2474], ["H", 1.0, 0.3333, 0.2474], ["Dy", 0.5064, 0.6554, 0.6387], ["Dy", 0.0637, 0.4064, 0.6334], ["Dy", 0.3922, 0.745, 0.7837], ["O", 0.6231, 0.9313, 0.7909], ["Dy", 0.7334, 0.2827, 0.87], ["O", 0.2915, 0.701, 0.8279], ["Dy", 0.1837, 0.992, 0.6936], ["Dy", 0.0003, 0.9289, 0.8699], ["Dy", 0.4771, 0.9796, 0.698], ["Dy", 0.9826, 0.2109, 0.8252], ["O", 0.7839, 0.7588, 0.7829], ["O", 0.793, 0.9993, 0.6721], ["O", 0.1744, 0.3115, 0.6113], ["O", 0.1011, 0.9312, 0.7415], ["O", 0.5045, 0.6366, 0.7989], ["N", 0.3637, 0.9563, 0.7783], ["Dy", 0.476, 0.1713, 0.6428], ["O", 0.1747, 0.3434, 0.8583], ["O", 0.6662, 0.2296, 0.7846], ["O", 0.9127, 0.9895, 0.8368], ["O", 0.0129, 0.3568, 0.9285], ["O", 0.6243, 0.14, 0.6699], ["O", 0.3195, 0.1717, 0.6134], ["N", 0.7198, 0.7191, 0.6726], ["Dy", 0.3648, 0.3278, 0.7028], ["O", 0.8241, 0.7137, 0.8671], ["Dy", 0.8616, 0.5238, 0.7519], ["O", 0.4553, 0.8727, 0.9093], ["Dy", 0.1245, 0.3834, 0.7595], ["O", 0.4529, 0.7867, 0.67], ["O", 0.6991, 0.8185, 0.9125], ["O", 0.8629, 0.7128, 0.6133], ["O", 0.1291, 0.8299, 0.8597], ["Dy", 0.8631, 0.8734, 0.639], ["Dy", 0.7688, 0.1364, 0.758], ["O", 0.9499, 0.1391, 0.7794], ["Dy", 0.1461, 0.7115, 0.9406], ["O", 0.0188, 0.8002, 0.9172], ["Dy", 0.7049, 0.8199, 0.8177], ["N", 0.3887, 0.4784, 0.908], ["O", 0.803, 0.1675, 0.9629], ["Dy", 0.3169, 0.8202, 0.8669], ["N", 0.3366, 0.5817, 0.752], ["Dy", 0.7631, 0.3235, 0.695], ["N", 0.4811, 0.997, 0.617], ["N", 0.1348, 0.4242, 0.8049], ["O", 0.9344, 0.4633, 0.8527], ["Dy", 0.3177, 0.814, 0.6376], ["O", 0.2332, 0.9093, 0.9619], ["O", 0.7672, 0.1499, 0.8399], ["Dy", 0.0732, 0.5739, 0.8165], ["Dy", 0.3509, 0.52, 0.8311], ["Dy", 0.1636, 0.4401, 0.8973], ["N", 0.6367, 0.4158, 0.6746], ["Dy", 0.4747, 0.6869, 0.9322], ["O", 0.5563, 0.8404, 0.721], ["Dy", 0.5089, 0.2106, 0.7531], ["O", 0.0373, 0.0292, 0.6134], ["N", 0.2994, 0.6171, 0.619], ["N", 0.9487, 0.9676, 0.9592], ["N", 0.3113, 0.9508, 0.6691], ["N", 0.586, 0.6034, 0.9607], ["Dy", 0.9954, 0.1896, 0.6905], ["O", 0.6515, 0.308, 0.614], ["Dy", 0.8249, 0.7606, 0.9398], ["Dy", 0.353, 0.6506, 0.7102], ["O", 0.4979, 0.0312, 0.8578], ["Dy", 0.9059, 0.1246, 0.9295], ["O", 0.3891, 0.1753, 0.9141], ["Dy", 0.641, 0.9487, 0.8803], ["O", 0.9421, 0.3411, 0.6746], ["O", 0.9143, 0.3596, 0.744], ["N", 0.9448, 0.5906, 0.966], ["Dy", 0.5639, 0.0615, 0.8136], ["O", 0.3185, 0.2036, 0.6658], ["N", 0.0787, 0.6717, 0.7737], ["O", 0.3102, 0.6705, 0.9603], ["O", 0.171, 0.319, 0.6622], ["O", 0.468, 0.4235, 0.8524], ["N", 0.6031, 0.2743, 0.9597], ["Ta", 0.6933, 0.5711, 0.6992], ["O", 0.276, 0.8075, 0.7233], ["Dy", 0.4713, 0.3725, 0.9426], ["N", 0.767, 0.758, 0.7269], ["Dy", 0.5784, 0.6174, 0.7563], ["O", 0.5533, 0.5114, 0.6156], ["Dy", 0.6033, 0.6081, 0.8772], ["O", 0.8777, 0.2033, 0.6151], ["N", 0.6137, 0.4435, 0.7408], ["Dy", 0.3106, 0.2724, 0.8808], ["Ta", 0.2034, 0.8465, 0.7555], ["O", 0.1657, 0.6415, 0.8973], ["N", 0.274, 0.2562, 0.967], ["O", 0.0507, 0.0395, 0.6662], ["O", 0.3619, 0.1386, 0.7192], ["Dy", 0.1616, 0.0453, 0.9373], ["Dy", 0.9164, 0.9313, 0.7566], ["O", 0.4928, 0.5571, 0.7047], ["Dy", 0.6911, 0.0496, 0.6357], ["N", 0.6717, 0.8479, 0.6181], ["Dy", 0.7476, 0.5087, 0.6317], ["O", 0.9648, 0.5174, 0.6163], ["Ta", 0.1811, 0.1813, 0.6366], ["N", 0.7228, 0.156, 0.9061], ["O", 0.6314, 0.155, 0.727], ["N", 0.5466, 0.746, 0.8557], ["N", 0.0838, 0.1144, 0.9006], ["O", 0.845, 0.0321, 0.7248], ["Dy", 0.9573, 0.6301, 0.8812], ["O", 0.8627, 0.5626, 0.7094], ["Dy", 0.8214, 0.3694, 0.9398], ["Dy", 0.5185, 0.0854, 0.9293], ["Ta", 0.7149, 0.8566, 0.7016], ["O", 0.1653, 0.2796, 0.7222], ["O", 0.7735, 0.4546, 0.902]]}, "structure_after_r2scan": {"lattice_angstrom": [[9.567, 5.524, 0.0], [-9.567, 5.524, 0.0], [0.0, 0.0, 48.695]], "sites_fractional": [["Ga", 0.9904, 0.5058, 0.5785], ["Ga", 0.1664, 0.8354, 0.5682], ["Ga", 0.0026, 0.0061, 0.5757], ["Ga", 0.1697, 0.3345, 0.5744], ["Ga", 0.3291, 0.6565, 0.5799], ["Ga", 0.33, 0.1686, 0.5757], ["Ga", 0.5065, 0.4997, 0.578], ["Ga", 0.6614, 0.8326, 0.5798], ["Ga", 0.4937, 0.9925, 0.5796], ["Ga", 0.6593, 0.3221, 0.5769], ["Ga", 0.8327, 0.6734, 0.5762], ["Ga", 0.8372, 0.1702, 0.5771], ["N", 0.1628, 0.6651, 0.5639], ["N", 0.3338, 0.0036, 0.5629], ["N", 0.1661, 0.1669, 0.5615], ["N", 0.3387, 0.4982, 0.5633], ["N", 0.4932, 0.8276, 0.5642], ["N", 0.4983, 0.3309, 0.5632], ["N", 0.6663, 0.6704, 0.5634], ["N", 0.8327, 0.0003, 0.5641], ["N", 0.6646, 0.1598, 0.5638], ["N", 0.8241, 0.4991, 0.5639], ["N", 0.9999, 0.8375, 0.5624], ["N", 0.002, 0.3416, 0.5641], ["Ga", 0.1668, 0.6637, 0.5229], ["Ga", 0.3366, 0.003, 0.5223], ["Ga", 0.1667, 0.1667, 0.5222], ["Ga", 0.3354, 0.5006, 0.5235], ["Ga", 0.4994, 0.8324, 0.5244], ["Ga", 0.5004, 0.3342, 0.5233], ["Ga", 0.6657, 0.6676, 0.5236], ["Ga", 0.8318, 0.9993, 0.5238], ["Ga", 0.6662, 0.1653, 0.5237], ["Ga", 0.8317, 0.4995, 0.5236], ["Ga", 0.9978, 0.8338, 0.5219], ["Ga", 0.9998, 0.3344, 0.5236], ["N", 0.0, 0.5, 0.5097], ["N", 0.1667, 0.8333, 0.5097], ["N", 0.0, 0.0, 0.5097], ["N", 0.1667, 0.3333, 0.5097], ["N", 0.3333, 0.6667, 0.5097], ["N", 0.3333, 0.1667, 0.5097], ["N", 0.5, 0.5, 0.5097], ["N", 0.6667, 0.8333, 0.5097], ["N", 0.5, 0.0, 0.5097], ["N", 0.6667, 0.3333, 0.5097], ["N", 0.8333, 0.6667, 0.5097], ["N", 0.8333, 0.1667, 0.5097], ["Ga", 0.0, 0.5, 0.4695], ["Ga", 0.1667, 0.8333, 0.4695], ["Ga", 0.0, 0.0, 0.4695], ["Ga", 0.1667, 0.3333, 0.4695], ["Ga", 0.3333, 0.6667, 0.4695], ["Ga", 0.3333, 0.1667, 0.4695], ["Ga", 0.5, 0.5, 0.4695], ["Ga", 0.6667, 0.8333, 0.4695], ["Ga", 0.5, 0.0, 0.4695], ["Ga", 0.6667, 0.3333, 0.4695], ["Ga", 0.8333, 0.6667, 0.4695], ["Ga", 0.8333, 0.1667, 0.4695], ["N", 0.1667, 0.6667, 0.4564], ["N", 0.3333, 1.0, 0.4564], ["N", 0.1667, 0.1667, 0.4564], ["N", 0.3333, 0.5, 0.4564], ["N", 0.5, 0.8333, 0.4564], ["N", 0.5, 0.3333, 0.4564], ["N", 0.6667, 0.6667, 0.4564], ["N", 0.8333, 1.0, 0.4564], ["N", 0.6667, 0.1667, 0.4564], ["N", 0.8333, 0.5, 0.4564], ["N", 0.0, 0.8333, 0.4564], ["N", 1.0, 0.3333, 0.4564], ["Ga", 0.1667, 0.6667, 0.4162], ["Ga", 0.3333, 1.0, 0.4162], ["Ga", 0.1667, 0.1667, 0.4162], ["Ga", 0.3333, 0.5, 0.4162], ["Ga", 0.5, 0.8333, 0.4162], ["Ga", 0.5, 0.3333, 0.4162], ["Ga", 0.6667, 0.6667, 0.4162], ["Ga", 0.8333, 1.0, 0.4162], ["Ga", 0.6667, 0.1667, 0.4162], ["Ga", 0.8333, 0.5, 0.4162], ["Ga", 0.0, 0.8333, 0.4162], ["Ga", 1.0, 0.3333, 0.4162], ["N", 0.0, 0.5, 0.403], ["N", 0.1667, 0.8333, 0.403], ["N", 0.0, 0.0, 0.403], ["N", 0.1667, 0.3333, 0.403], ["N", 0.3333, 0.6667, 0.403], ["N", 0.3333, 0.1667, 0.403], ["N", 0.5, 0.5, 0.403], ["N", 0.6667, 0.8333, 0.403], ["N", 0.5, 0.0, 0.403], ["N", 0.6667, 0.3333, 0.403], ["N", 0.8333, 0.6667, 0.403], ["N", 0.8333, 0.1667, 0.403], ["Ga", 0.0, 0.5, 0.3628], ["Ga", 0.1667, 0.8333, 0.3628], ["Ga", 0.0, 0.0, 0.3628], ["Ga", 0.1667, 0.3333, 0.3628], ["Ga", 0.3333, 0.6667, 0.3628], ["Ga", 0.3333, 0.1667, 0.3628], ["Ga", 0.5, 0.5, 0.3628], ["Ga", 0.6667, 0.8333, 0.3628], ["Ga", 0.5, 0.0, 0.3628], ["Ga", 0.6667, 0.3333, 0.3628], ["Ga", 0.8333, 0.6667, 0.3628], ["Ga", 0.8333, 0.1667, 0.3628], ["N", 0.1667, 0.6667, 0.3497], ["N", 0.3333, 1.0, 0.3497], ["N", 0.1667, 0.1667, 0.3497], ["N", 0.3333, 0.5, 0.3497], ["N", 0.5, 0.8333, 0.3497], ["N", 0.5, 0.3333, 0.3497], ["N", 0.6667, 0.6667, 0.3497], ["N", 0.8333, 1.0, 0.3497], ["N", 0.6667, 0.1667, 0.3497], ["N", 0.8333, 0.5, 0.3497], ["N", 0.0, 0.8333, 0.3497], ["N", 1.0, 0.3333, 0.3497], ["H", 0.3333, 1.0, 0.3288], ["H", 0.1667, 0.1667, 0.3288], ["H", 0.3333, 0.5, 0.3288], ["H", 0.5, 0.8333, 0.3288], ["H", 0.6667, 0.6667, 0.3288], ["H", 0.6667, 0.1667, 0.3288], ["H", 0.8333, 0.5, 0.3288], ["H", 0.0, 0.8333, 0.3288], ["H", 1.0, 0.3333, 0.3288], ["Ga", 0.9949, 0.5021, 0.9955], ["Ga", 0.181, 0.844, 0.9986], ["Ga", 0.9902, 0.9883, 0.9968], ["Ga", 0.1835, 0.3185, 0.996], ["Ga", 0.3283, 0.6595, 0.9982], ["Ga", 0.3259, 0.1771, 0.9989], ["Ga", 0.5161, 0.5141, 0.9962], ["Ga", 0.671, 0.8369, 0.0053], ["Ga", 0.5066, 0.016, 0.0027], ["Ga", 0.6518, 0.3179, 0.9975], ["Ga", 0.8373, 0.6608, 0.0042], ["Ga", 0.8369, 0.1667, 0.0001], ["N", 0.1679, 0.6695, 0.0115], ["N", 0.339, 0.0127, 0.0131], ["N", 0.1514, 0.1501, 0.015], ["N", 0.3402, 0.4995, 0.011], ["N", 0.4991, 0.8365, 0.0104], ["N", 0.4997, 0.3402, 0.0125], ["N", 0.6749, 0.673, 0.0146], ["N", 0.8353, 0.0009, 0.014], ["N", 0.6743, 0.1697, 0.0151], ["N", 0.8238, 0.488, 0.0129], ["N", 0.006, 0.8297, 0.0123], ["N", 0.0118, 0.3374, 0.0091], ["Ga", 0.1657, 0.6666, 0.0521], ["Ga", 0.333, 0.0024, 0.0534], ["Ga", 0.1645, 0.1651, 0.0535], ["Ga", 0.3338, 0.4983, 0.0518], ["Ga", 0.4982, 0.8331, 0.0534], ["Ga", 0.5003, 0.3345, 0.0523], ["Ga", 0.6663, 0.6652, 0.0545], ["Ga", 0.8361, 0.0022, 0.0538], ["Ga", 0.6687, 0.1684, 0.0542], ["Ga", 0.832, 0.4963, 0.0531], ["Ga", 0.0022, 0.835, 0.053], ["Ga", 0.0037, 0.3351, 0.051], ["N", 0.0, 0.5, 0.0665], ["N", 0.1667, 0.8333, 0.0665], ["N", 0.0, 0.0, 0.0665], ["N", 0.1667, 0.3333, 0.0665], ["N", 0.3333, 0.6667, 0.0665], ["N", 0.3333, 0.1667, 0.0665], ["N", 0.5, 0.5, 0.0665], ["N", 0.6667, 0.8333, 0.0665], ["N", 0.5, 0.0, 0.0665], ["N", 0.6667, 0.3333, 0.0665], ["N", 0.8333, 0.6667, 0.0665], ["N", 0.8333, 0.1667, 0.0665], ["Ga", 0.0, 0.5, 0.1067], ["Ga", 0.1667, 0.8333, 0.1067], ["Ga", 0.0, 0.0, 0.1067], ["Ga", 0.1667, 0.3333, 0.1067], ["Ga", 0.3333, 0.6667, 0.1067], ["Ga", 0.3333, 0.1667, 0.1067], ["Ga", 0.5, 0.5, 0.1067], ["Ga", 0.6667, 0.8333, 0.1067], ["Ga", 0.5, 0.0, 0.1067], ["Ga", 0.6667, 0.3333, 0.1067], ["Ga", 0.8333, 0.6667, 0.1067], ["Ga", 0.8333, 0.1667, 0.1067], ["N", 0.1667, 0.6667, 0.1198], ["N", 0.3333, 1.0, 0.1198], ["N", 0.1667, 0.1667, 0.1198], ["N", 0.3333, 0.5, 0.1198], ["N", 0.5, 0.8333, 0.1198], ["N", 0.5, 0.3333, 0.1198], ["N", 0.6667, 0.6667, 0.1198], ["N", 0.8333, 1.0, 0.1198], ["N", 0.6667, 0.1667, 0.1198], ["N", 0.8333, 0.5, 0.1198], ["N", 0.0, 0.8333, 0.1198], ["N", 1.0, 0.3333, 0.1198], ["Ga", 0.1667, 0.6667, 0.16], ["Ga", 0.3333, 1.0, 0.16], ["Ga", 0.1667, 0.1667, 0.16], ["Ga", 0.3333, 0.5, 0.16], ["Ga", 0.5, 0.8333, 0.16], ["Ga", 0.5, 0.3333, 0.16], ["Ga", 0.6667, 0.6667, 0.16], ["Ga", 0.8333, 1.0, 0.16], ["Ga", 0.6667, 0.1667, 0.16], ["Ga", 0.8333, 0.5, 0.16], ["Ga", 0.0, 0.8333, 0.16], ["Ga", 1.0, 0.3333, 0.16], ["N", 0.0, 0.5, 0.1732], ["N", 0.1667, 0.8333, 0.1732], ["N", 0.0, 0.0, 0.1732], ["N", 0.1667, 0.3333, 0.1732], ["N", 0.3333, 0.6667, 0.1732], ["N", 0.3333, 0.1667, 0.1732], ["N", 0.5, 0.5, 0.1732], ["N", 0.6667, 0.8333, 0.1732], ["N", 0.5, 0.0, 0.1732], ["N", 0.6667, 0.3333, 0.1732], ["N", 0.8333, 0.6667, 0.1732], ["N", 0.8333, 0.1667, 0.1732], ["Ga", 0.0, 0.5, 0.2133], ["Ga", 0.1667, 0.8333, 0.2133], ["Ga", 0.0, 0.0, 0.2133], ["Ga", 0.1667, 0.3333, 0.2133], ["Ga", 0.3333, 0.6667, 0.2133], ["Ga", 0.3333, 0.1667, 0.2133], ["Ga", 0.5, 0.5, 0.2133], ["Ga", 0.6667, 0.8333, 0.2133], ["Ga", 0.5, 0.0, 0.2133], ["Ga", 0.6667, 0.3333, 0.2133], ["Ga", 0.8333, 0.6667, 0.2133], ["Ga", 0.8333, 0.1667, 0.2133], ["N", 0.1667, 0.6667, 0.2265], ["N", 0.3333, 1.0, 0.2265], ["N", 0.1667, 0.1667, 0.2265], ["N", 0.3333, 0.5, 0.2265], ["N", 0.5, 0.8333, 0.2265], ["N", 0.5, 0.3333, 0.2265], ["N", 0.6667, 0.6667, 0.2265], ["N", 0.8333, 1.0, 0.2265], ["N", 0.6667, 0.1667, 0.2265], ["N", 0.8333, 0.5, 0.2265], ["N", 0.0, 0.8333, 0.2265], ["N", 1.0, 0.3333, 0.2265], ["H", 0.3333, 1.0, 0.2474], ["H", 0.1667, 0.1667, 0.2474], ["H", 0.3333, 0.5, 0.2474], ["H", 0.5, 0.8333, 0.2474], ["H", 0.6667, 0.6667, 0.2474], ["H", 0.6667, 0.1667, 0.2474], ["H", 0.8333, 0.5, 0.2474], ["H", 0.0, 0.8333, 0.2474], ["H", 1.0, 0.3333, 0.2474], ["Dy", 0.4856, 0.6421, 0.6388], ["Dy", 0.0336, 0.3807, 0.634], ["Dy", 0.3644, 0.6995, 0.7834], ["O", 0.5957, 0.8952, 0.7902], ["Dy", 0.699, 0.2345, 0.8711], ["O", 0.2737, 0.6644, 0.8292], ["Dy", 0.1652, 0.9827, 0.6949], ["Dy", 0.9825, 0.8805, 0.8717], ["Dy", 0.447, 0.9494, 0.699], ["Dy", 0.9611, 0.1688, 0.8282], ["O", 0.7629, 0.7216, 0.7868], ["O", 0.7764, 0.9778, 0.6735], ["O", 0.1573, 0.3001, 0.6117], ["O", 0.0837, 0.8943, 0.7417], ["O", 0.4825, 0.6067, 0.8007], ["N", 0.3433, 0.9317, 0.7804], ["Dy", 0.4623, 0.1595, 0.6439], ["O", 0.1558, 0.3057, 0.8594], ["O", 0.6549, 0.1944, 0.7858], ["O", 0.8957, 0.9448, 0.8387], ["O", 0.9753, 0.2905, 0.9227], ["O", 0.5958, 0.1116, 0.6713], ["O", 0.3117, 0.1701, 0.6141], ["N", 0.7388, 0.7074, 0.6752], ["Dy", 0.3698, 0.3079, 0.7068], ["O", 0.8058, 0.6817, 0.8862], ["Dy", 0.8503, 0.4796, 0.7543], ["O", 0.4205, 0.8291, 0.9087], ["Dy", 0.1149, 0.3446, 0.7608], ["O", 0.4139, 0.7571, 0.6697], ["O", 0.6923, 0.8255, 0.9171], ["O", 0.8543, 0.7042, 0.6136], ["O", 0.0832, 0.7538, 0.8574], ["Dy", 0.8527, 0.8629, 0.6397], ["Dy", 0.7544, 0.0994, 0.7598], ["O", 0.9297, 0.0937, 0.7826], ["Dy", 0.1548, 0.6909, 0.9393], ["O", 0.0355, 0.7834, 0.918], ["Dy", 0.681, 0.797, 0.8187], ["N", 0.3841, 0.4424, 0.9072], ["O", 0.796, 0.1324, 0.9638], ["Dy", 0.288, 0.7787, 0.8675], ["N", 0.3283, 0.5393, 0.7519], ["Dy", 0.7378, 0.2902, 0.6965], ["N", 0.4646, 0.9827, 0.6177], ["N", 0.1164, 0.3909, 0.8059], ["O", 0.8977, 0.4194, 0.8529], ["Dy", 0.2925, 0.7951, 0.6374], ["O", 0.2457, 0.8943, 0.9614], ["O", 0.7377, 0.0907, 0.8422], ["Dy", 0.0524, 0.542, 0.8192], ["Dy", 0.3287, 0.4848, 0.8326], ["Dy", 0.15, 0.3958, 0.8989], ["N", 0.6273, 0.3954, 0.6754], ["Dy", 0.4713, 0.6594, 0.9317], ["O", 0.5464, 0.8179, 0.718], ["Dy", 0.4932, 0.1726, 0.7549], ["O", 0.0286, 0.0201, 0.6139], ["N", 0.2968, 0.6115, 0.6174], ["N", 0.9387, 0.9336, 0.9593], ["N", 0.2798, 0.9254, 0.6702], ["N", 0.5892, 0.5755, 0.9587], ["Dy", 0.9821, 0.17, 0.6916], ["O", 0.6385, 0.3003, 0.6147], ["Dy", 0.8158, 0.7305, 0.9355], ["Dy", 0.3488, 0.6228, 0.71], ["O", 0.466, 0.9915, 0.8576], ["Dy", 0.8687, 0.0642, 0.9293], ["O", 0.3762, 0.1443, 0.9142], ["Dy", 0.6143, 0.9122, 0.881], ["O", 0.9109, 0.3068, 0.6739], ["O", 0.908, 0.3208, 0.745], ["N", 0.9584, 0.5359, 0.9591], ["Dy", 0.5338, 0.0217, 0.8137], ["O", 0.3057, 0.1936, 0.6678], ["N", 0.0622, 0.639, 0.7754], ["O", 0.3197, 0.6531, 0.9602], ["O", 0.1491, 0.3048, 0.6623], ["O", 0.4477, 0.3784, 0.8508], ["N", 0.5815, 0.2255, 0.9623], ["Ta", 0.6883, 0.5503, 0.7006], ["O", 0.2735, 0.7697, 0.7283], ["Dy", 0.4656, 0.3431, 0.9424], ["N", 0.7428, 0.7225, 0.7306], ["Dy", 0.5669, 0.5792, 0.7601], ["O", 0.5464, 0.5071, 0.6156], ["Dy", 0.5773, 0.5539, 0.8772], ["O", 0.8571, 0.1881, 0.6151], ["N", 0.5888, 0.4024, 0.7411], ["Dy", 0.2941, 0.23, 0.8811], ["Ta", 0.1871, 0.8143, 0.7573], ["O", 0.1466, 0.593, 0.8971], ["N", 0.2687, 0.2445, 0.9664], ["O", 0.0374, 0.0312, 0.6662], ["O", 0.3579, 0.1032, 0.7192], ["Dy", 0.1484, 0.0134, 0.9374], ["Dy", 0.9014, 0.8913, 0.76], ["O", 0.4863, 0.5353, 0.7009], ["Dy", 0.6752, 0.0343, 0.6374], ["N", 0.6591, 0.8364, 0.6188], ["Dy", 0.7342, 0.5009, 0.6332], ["O", 0.9591, 0.5118, 0.6162], ["Ta", 0.1697, 0.1733, 0.6376], ["N", 0.6859, 0.1094, 0.9071], ["O", 0.6186, 0.1208, 0.7288], ["N", 0.5332, 0.7031, 0.8574], ["N", 0.0726, 0.0704, 0.8994], ["O", 0.8442, 0.0017, 0.7266], ["Dy", 0.9362, 0.5757, 0.8856], ["O", 0.8478, 0.5278, 0.7126], ["Dy", 0.8043, 0.3188, 0.9394], ["Dy", 0.4852, 0.0405, 0.9309], ["Ta", 0.7139, 0.8359, 0.704], ["O", 0.1574, 0.2409, 0.7225], ["O", 0.74, 0.4003, 0.9024]]}, "definitions": "The barrier for holes is the channel's valence edge less the insulator's, and that for electrons is the insulator's conduction edge less the channel's. By our own rule, the glass's valence edge passes over one filled level for every 20 anions, which in oxides usually puts it 0.2 to 0.7 eV under the highest, and with nitrogen can put it further. Its conduction edge passes over up to as many empty levels that are spread over fewer than ten atoms.", "run_times": ["r²SCAN and HSE06 on the channel's crystal in our DFT code (4 atoms): 11 s on 16 vCPUs (Intel Xeon).", "melt, quench and vibrations of the glass with PET-MAD, 6 runs (98 atoms): 1,580 to 2,292 s each on 4 vCPUs (AMD EPYC).", "r²SCAN relaxation of the glass in our DFT code, 6 runs (98 atoms): 202 to 659 s each on 16 vCPUs (AMD EPYC, Intel Xeon).", "levels of the glass in our DFT code, once with HSE06 and twice with dielectric-dependent PBE0, 6 runs (98 atoms): 335 to 746 s each on 16 vCPUs (AMD EPYC, Intel Xeon).", "melt and quench of the insulator on the channel with PET-MAD, 10 runs (283 atoms): 900 to 1,745 s each on 16 vCPUs (AMD EPYC, Intel Xeon).", "r²SCAN relaxation of the stack in our DFT code, 10 runs (373 atoms): 430 to 2,087 s each on 16 vCPUs (AMD EPYC, Intel Xeon)."]}